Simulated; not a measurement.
{"formula": "Ni2Mo3O8", "space_group": "P6_3mc", "property": "relaxed structure and ground state", "method": {"name": "r²SCAN+U (U = 2.4 eV on Ni and 2.7 eV on Mo)", "program": "our DFT code", "in_general": "The crystal is relaxed with density functional theory in our DFT code, a plane-wave PAW code, using r²SCAN+U, with spin. That is r²SCAN, a meta-GGA functional, with Dudarev's U of 1.4 eV on Ti, 1 eV on V, 1 eV on Cr, 1.7 eV on Mn, 2.5 eV on Fe, 2.3 eV on Co, 2.4 eV on Ni, 2.7 eV on Mo and 3 eV on W. DFT starts from a learned potential's guess (PET-MAD or PET-OMat) where that lies near the starting structure, and from the starting structure too where the guess goes far. A few collinear magnetic orders are tried wherever a moment survives, and the relaxation keeps the starting symmetry unless such an order, or an order of the orbitals, lowers it. All this is at 0 K, for perfectly ordered crystals, without zero-point energy, spin–orbit coupling or long-range dispersion forces. Each U acts on the metal's d orbitals, made orthogonal to its neighbours' orbitals. Shinagawa et al. fitted the values to oxides' enthalpies and cathodes' voltages (2026, arXiv:2611.35542), and we refitted V's and Fe's to measured enthalpies, since theirs act on other orbitals and are too strong on these. With a U the d electrons can settle in several states. So where a magnetic ion's electrons have a choice of orbitals, or a magnet has little or no gap, our DFT code searches for the lowest state within the cell. Where its orbitals have less symmetry than the crystal, the atoms are free to follow. Bonding puts some charge into orbitals that are formally empty, most often under 0.4 of an electron for each orbital and spin, but up to about 0.75 in those that point at the anions around trivalent or tetravalent Mn or Ni. So a d shell's printed occupations add up to more than its ion's count, by about 0.3 for a divalent ion in an oxide, 1 for a trivalent one, 2 for a tetravalent one, and 2 to 4.5 where it is formally empty.", "caveats": ["The reference energies of O₂, F₂, Cl₂ and each metal with a U, and most values of U, were fitted to measured formation enthalpies, which may have included this crystal's."]}, "caution": "Some of these results are doubtful; see the notes after them.", "values": {"volume_Å3_per_atom": 10.92, "density_g_per_cm3": 6.23, "formation_energy_eV_per_atom": -1.674, "band_gap_eV": 2.25, "least_direct_gap_eV": 2.28, "magnetic_order": "ferromagnetic", "net_spin_moment_μB_per_formula_unit": 4.0, "largest_atomic_spin_moment_μB": 1.7}, "structure": {"cell": {"a": 5.745, "c": 9.937}, "sites": [["Ni", "2b", "1/3", "2/3", 0], ["Ni", "2b", "1/3", "2/3", 0.438], ["Mo", "6c", 0.1455, 0.8545, 0.7007], ["O", "2a", 0, 0, 0.0584], ["O", "2b", "1/3", "2/3", 0.8027], ["O", "6c", 0.1691, 0.8309, 0.3165], ["O", "6c", 0.4886, 0.5114, 0.5843]], "relaxed_in": "r²SCAN+U (U = 2.4 eV on Ni and 2.7 eV on Mo)", "starting_structure": "a calculated one from the Materials Cloud three-dimensional crystals database, as copied in the data set Massive Atomic Diversity", "before_relaxation": {"space_group": "P6_3mc", "cell": {"a": 5.716, "c": 9.748}, "sites": [["Ni", "2b", "1/3", "2/3", 0], ["Ni", "2b", "1/3", "2/3", 0.4347], ["Mo", "6c", 0.1466, 0.8534, 0.6994], ["O", "2a", 0, 0, 0.0565], ["O", "2b", "1/3", "2/3", 0.8033], ["O", "6c", 0.1706, 0.8294, 0.3167], ["O", "6c", 0.4892, 0.5108, 0.58]]}}, "notes_on_the_results": {"notes": ["Relaxed Ni₂Mo₃O₈: space group P6_3mc, 26 atoms in the primitive cell, 10.92 Å³ per atom, 6.23 g/cm³", "Neighbours: Ni1 has 4 O at 1.96 Å [NiO₄ tetrahedron, angles 103 to 115°]. Ni2 has 6 O (3 at 2.03 and 3 at 2.12 Å) [NiO₆ octahedron, angles 78 to 97°]. Mo has 6 O at 1.95 to 2.13 Å and 2 Mo at 2.51 Å [MoO₆ octahedron, angles 79 to 101°]. O1 has 3 Mo at 2.02 Å. O2 has 1 Ni at 1.96 Å and 3 Mo at 2.13 Å. O3 has 2 Mo at 1.95 Å and 1 Ni at 2.03 Å. O4 has 2 Ni at 1.96 and 2.12 Å and 2 Mo at 2.08 Å. The shortest Ni–Mo distance is 3.21 Å and Ni–Ni 3.37 Å.", "DFT ends in this structure from the starting structure. From a learned potential's guess it ends with 24 of the 26 atoms over 0.15 Å from their places here, by up to 0.38 Å for Ni, in a cell that is strained by up to 9%, and with other spins. That is 31 meV lower for all 26 atoms together, though on another k-mesh.", "Formation energy: −1.674 eV per atom, from Ni's fitted energy, Mo's fitted energy and O₂'s fitted energy.", "In r²SCAN+U, our DFT code puts Mo₂O₃, of which our lists have no measured sample, 0.2 eV per Mo below a mixture of Mo and MoO₂, with the metal at its fitted energy. VASP, whose U acts on other orbitals, puts it 0.1 eV above. So the energy of a reaction in which trivalent Mo changes its valence is unsure by a few tenths of an eV per Mo. The U also works against Mo–Mo bonds, and removes the pairs of MoO₂'s measured structure.", "Magnetism: undecided, since the lowest states are too close to rank with confidence. One has opposed spins and no net moment, and the results here are for another, which is ferromagnetic, with a net moment of 4.00 μB per formula unit (μ₀M = 0.328 T). The moments within atomic spheres, whose radii are about 0.4 of each atom's shortest bond and so grow with it, are Ni1 1.67, Ni2 1.70, O3 0.03, O4 0.08 μB.", "No state is clearly lower than this one, of those found from 13 collinear starts. On the structure relaxed from parallel spins, rougher runs with fewer k-points give the states these energies in meV per Ni, by the share of Ni1–Ni2 pairs that are opposed: 1/3 at 3.37 Å and none at 4.35 Å, −1.0; 2/3 at 3.37 Å and all at 4.35 Å, −0.9; 1/3 at 3.37 Å and all at 4.35 Å, −0.6; 2/3 at 3.37 Å and none at 4.35 Å, −0.2; parallel, 0; all at 3.37 Å and none at 4.35 Å, +0.3. With each relaxed and with the full k-points, the lowest of them lies 0.8 meV per Ni below this state, which is too little to count. In the rougher runs, an opposed order at −0.2 meV per Ni has a gap in r²SCAN+U that is 0.09 eV narrower than parallel spins'. The list leaves out further states, from +0.3 up.", "Occupations of the d shells' natural orbitals, out of 1 for each spin, with U = 2.7 eV on Mo and 2.4 eV on Ni: Ni1, majority 1.00 × 2, 0.99 × 3 and minority 1.00 × 2, 0.99, 0.12 × 2; Ni2, majority 1.00 × 3, 0.99 × 2 and minority 0.99 × 3, 0.14 × 2; Mo, majority 0.62, 0.57, 0.35, 0.32, 0.29 and minority 0.62, 0.57, 0.35, 0.32, 0.28.", "These electrons may settle in several states, and this is the lowest that a search found in this cell.", "Band gap (r²SCAN+U): 2.25 eV, indirect, from M to K. Both edges belong to the minority spin. The least direct gap within one spin is 2.28 eV, at M."]}, "run_times": {"this_calculation": ["The learned potential PET-OMat, first guess at the structure, which DFT may not use (26 atoms): 15 s on 4 vCPUs (AMD EPYC).", "Our DFT code, r²SCAN+U single point, 2 runs (26 atoms, 48 k-points, spin-polarised): 2.8 to 3.4 min each on 4 vCPUs.", "Our DFT code, r²SCAN+U search for the lowest filling of the orbitals, 5 runs (26 atoms, spin-polarised, light settings): from 44 s to 31 min (both of those: 18 k-points) on 4 vCPUs (Intel Xeon), summing to 47 min.", "Our DFT code, r²SCAN+U single point, 67 runs: from 13 s (26 atoms, 24 k-points, light settings) to 17 min (26 atoms, 48 k-points, spin-polarised) on 4 vCPUs, summing to 72 min.", "Our DFT code, r²SCAN+U single point, 39 runs (spin-polarised): from 10 s (26 atoms, 24 k-points, light settings) to 2.0 min (52 atoms, 96 k-points) on 16 vCPUs, summing to 18 min.", "Our DFT code, r²SCAN+U relaxation, 3 runs (26 atoms, spin-polarised): from 2.4 min (120 k-points, 2 steps) to 3.1 min (48 k-points, 7 steps) on 4 vCPUs (Intel Xeon), summing to 8.1 min.", "Our DFT code, r²SCAN+U relaxation, 6 runs (spin-polarised): from 16 s (26 atoms, 32 k-points, 6 steps) to 71 s (52 atoms, 16 k-points, 8 steps) on 16 vCPUs (Intel Xeon), summing to 4.2 min.", "Our DFT code, r²SCAN+U relaxation, 2 runs (spin-polarised): 5 s (26 atoms, 120 k-points, 2 steps) and 7 s (52 atoms, 16 k-points, 8 steps) on one H100 GPU.", "Our DFT code, r²SCAN+U single point with band energies, 2 runs (26 atoms, 192 k-points, spin-polarised): 39 s (bands at 26 k-points) and 46 s (bands at 49 k-points) on 16 vCPUs (Intel Xeon).", "Together these used 15 vCPU-hours and 12 s of an H100."]}}